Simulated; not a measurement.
{"material": "amorphous Zr₆₁Y₃₉", "nominal_atomic_percent": {"Y": 39.0, "Zr": 61.0}, "how_its_cells_were_made": "The learned potential PET-MAD-S 1.6 cooled 6 melts of about 100 atoms (starting temperature 1800 to 2000 K) at 14 to 44 K/ps, with its pressure corrected to DFT's, to 45% of their starting temperature, and then to 300 K in a few ps. VASP, in r²SCAN at one k-point, without spin, then relaxed each glass's atoms and volume at 0 K. So fast a quench leaves more disorder than a real glass has, and the composition may really crystallise or unmix.", "cell": "Number 4 of 6. One cell's values scatter about the glass's.", "atoms_in_the_cell": {"Y": 40, "Zr": 62}, "structure": {"method": "A learned potential's quench, relaxed in r²SCAN by VASP.", "cubic_cell_side_angstrom": 14.022, "positions_angstrom": {"Y": [[7.91, 6.66, 6.51], [11.19, 5.81, 4.44], [9.25, 13.47, 12.99], [13.89, 4.13, 11.15], [12.56, 12.1, 11.9], [7.09, 9.89, 9.21], [5.39, 7.14, 4.45], [5.32, 4.83, 1.41], [1.51, 11.81, 10.42], [12.2, 0.27, 0.74], [5.63, 2.65, 10.0], [2.91, 13.26, 4.8], [8.55, 5.62, 2.37], [10.76, 9.01, 5.43], [12.84, 3.36, 2.49], [0.01, 6.81, 13.49], [5.53, 6.56, 9.3], [1.39, 10.84, 6.7], [4.17, 12.76, 9.03], [11.19, 5.25, 0.13], [7.11, 13.18, 10.5], [6.46, 12.49, 6.72], [2.42, 6.6, 10.95], [9.46, 2.45, 0.54], [2.57, 9.5, 2.91], [4.56, 9.34, 6.95], [4.76, 1.44, 6.88], [7.56, 4.83, 12.73], [13.68, 10.11, 0.71], [5.73, 10.73, 3.72], [9.79, 11.99, 7.68], [10.08, 7.97, 8.72], [11.08, 8.3, 1.87], [7.89, 0.98, 5.18], [3.93, 2.67, 3.68], [3.69, 3.98, 12.55], [12.65, 10.0, 8.57], [4.2, 9.63, 10.8], [3.75, 5.11, 6.66], [3.12, 7.3, 0.4]], "Zr": [[13.48, 7.62, 6.41], [3.12, 12.45, 1.55], [5.76, 7.5, 12.71], [11.68, 2.29, 12.19], [8.14, 10.67, 1.47], [7.83, 9.82, 6.26], [6.15, 8.05, 1.59], [6.29, 13.08, 0.38], [1.91, 2.5, 6.16], [1.66, 4.38, 1.18], [6.2, 1.54, 12.75], [13.51, 9.75, 3.94], [0.01, 0.83, 10.9], [11.36, 0.06, 3.85], [13.32, 7.0, 9.91], [10.59, 5.31, 11.03], [8.19, 8.61, 3.66], [9.9, 10.58, 10.7], [5.59, 13.83, 3.1], [3.06, 1.08, 11.46], [6.85, 3.97, 4.43], [0.72, 2.26, 13.64], [8.49, 5.01, 9.32], [0.76, 5.16, 8.14], [13.66, 2.22, 8.1], [8.8, 13.63, 2.23], [10.72, 0.09, 9.99], [6.68, 3.83, 7.41], [2.51, 3.01, 9.15], [11.69, 5.51, 7.71], [11.39, 8.11, 12.09], [8.34, 1.29, 8.45], [6.77, 2.04, 1.88], [8.36, 7.7, 11.13], [1.25, 13.41, 13.67], [1.63, 0.15, 7.98], [10.87, 0.81, 6.83], [1.29, 1.04, 2.41], [2.88, 5.79, 3.34], [9.34, 3.74, 6.4], [13.89, 0.7, 5.28], [12.95, 13.11, 8.51], [2.06, 7.63, 5.41], [12.18, 3.19, 5.73], [11.28, 11.54, 2.31], [3.86, 1.27, 0.59], [0.13, 12.53, 2.91], [4.92, 10.24, 0.34], [7.23, 10.3, 12.52], [0.21, 9.21, 11.33], [4.24, 12.57, 12.42], [11.14, 2.97, 9.21], [0.54, 4.91, 5.06], [8.9, 2.42, 11.17], [9.1, 11.71, 4.44], [12.51, 11.99, 5.64], [8.66, 7.81, 13.93], [9.81, 2.75, 3.63], [2.3, 10.35, 13.27], [10.24, 10.5, 13.55], [0.11, 6.95, 2.97], [1.87, 8.15, 8.46]]}}, "density": {"method": "The volume that VASP's r²SCAN gave after the learned potential's quench.", "known_error": "Against 31 measured amorphous metals it was 3% high on average, and its root-mean-square error in a change was 9%.", "g_per_cm3": 5.55}, "resistivity": {"method": "Calculated by the Kubo–Greenwood formula, in r²SCAN without spin, by our plane-wave PAW DFT code, at 500 eV on a shifted 3×3×3 mesh. The formula's delta function is broadened to a half-width of 0.1 eV at 1/e of its height. The conductivity is averaged over the axes. The structure is VASP's relaxed one, with no thermal motion, so the temperature enters only by the Fermi function. Spin–orbit coupling, localisation beyond the cell, and a real sample's impurities, voids and surfaces are left out.", "known_error": "It narrowly missed our bar on 93 measured amorphous metals with under 40% of Mn, Fe and Co. It was about 10% low on average, and the root-mean-square error of the logarithm was 26% (32% among films), against 53% for one constant. By a split made afterwards, the 71 that are based on transition metals give 21% against 28%, with 83% of clearly different pairs in the right order, where our bar is 85%. All ten that measure over 300 µΩ cm came out at 0.4 to 0.7 of that. Only one of the 93 held nitrogen, and none was a boride or phosphide of an early transition metal.", "cautions": ["Some of these results are doubtful; see the notes after them."], "at_300_k_microohm_cm": 191.0, "at_other_broadenings_microohm_cm": {"0.05 eV": 194.0, "0.2 eV": 186.0, "0.4 eV": 174.0}, "notes_on_the_results": {"cautions": ["In this cell, Bragg reflections are stronger than in most of our glasses, and such partial order can lower the resistivity.", "Among the checked alloys that were calculated at 100 to 200 µΩ cm, one constant did as well as this method (22%), so a small difference from another such alloy may not be real."]}}, "density_of_states": {"method": "Our sums over the same levels, in r²SCAN without spin, by our plane-wave PAW DFT code, each broadened by exp(−x²/s²) with s = 0.15 eV, and counting both spins.", "known_error": "It wasn't checked against measurements. A measured Sommerfeld coefficient is larger than the bare one, by the electrons' coupling to vibrations and spins.", "at_the_fermi_level_per_ev_and_atom": 1.2}, "run_times": ["r²SCAN ground state and Kubo–Greenwood sums in our DFT code (102 atoms): 631 s on 16 vCPUs (AMD EPYC)."]}